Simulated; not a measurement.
{"formula": "SrAu12Al6", "space_group": "R-3m", "property": "electric field gradients and quadrupole couplings", "method": {"name": "r²SCAN", "program": "dft", "known_error": "These runs use's own PAW data, which differ from the ground state's."}, "notes": ["The gradients are for atoms at rest. Vzz is the tensor's principal value of largest size. A coupling is the size of eQVzz/h, for the isotope's tabulated quadrupole moment Q (Stone, IAEA, INDC(NDS)-0833, 2021). A site's number counts its element's sites in the structure's order.", "Spin–orbit coupling is left out, which can move the gradients at and beside Au. In our tests it moved some heavy elements' by next to nothing, and Bi's in Bi₂Se₃ by over half."], "caution": "Some of these results are doubtful; see the notes after them.", "values": {"sites": {"Sr": {"Vzz_1e21_V_per_m2": -6.71, "asymmetry": 0.0, "isotope": "87Sr", "quadrupole_coupling_size_MHz": 49.4, "highest_NQR_line_MHz": 8.24}, "Au1": {"Vzz_1e21_V_per_m2": 7.54, "asymmetry": 0.71, "Vzz_axis": "at 64° to its shortest bond (to Al)", "isotope": "197Au", "quadrupole_coupling_size_MHz": 99.7, "highest_NQR_line_MHz": 53.9}, "Au2": {"Vzz_1e21_V_per_m2": 16.5, "asymmetry": 0.15, "Vzz_axis": "towards a neighbouring Al", "isotope": "197Au", "quadrupole_coupling_size_MHz": 218, "highest_NQR_line_MHz": 110}, "Al": {"Vzz_1e21_V_per_m2": 1.06, "asymmetry": 0.66, "isotope": "27Al", "quadrupole_coupling_size_MHz": 3.75, "highest_NQR_line_MHz": 1.05}}}, "structure": {"cell": {"a": 11.803, "c": 8.855}, "sites": [["Sr", "3a", 0, 0, 0], ["Au", "18g", 0.3811, 0, 0.5], ["Au", "18h", 0.0844, 0.9156, 0.3038], ["Al", "18h", 0.1375, 0.8625, 0.5841]], "relaxed_in": "r²SCAN", "starting_structure": "a calculated one from the Alexandria database"}, "ground_state": {"method": "r²SCAN", "program": "dft", "energy_above_hull_meV_per_atom": 63, "magnetic_order": "none"}, "notes_on_the_results": {"notes": ["By Löwdin's projections in the DFT code, Au1's d orbitals hold 9.64 electrons, and dxy + dx²−y² − (dxz + dyz)/2 − dz² is −0.01, with z along the axis of Vzz; Au2's d orbitals hold 9.67 electrons, and dxy + dx²−y² − (dxz + dyz)/2 − dz² is −0.02, with z along the axis of Vzz. These counts move charge from anions to cations, so they compare only between sites with like neighbours, and to about 0.03 electron. A positive imbalance makes Vzz more positive, but uneven p orbitals, which aren't counted, often outweigh it.", "The gradient at Au1 and Au2 is less sure than the known error says. Those of linear gold(I) were 11 to 38% too small, and those of square-planar gold(III) up to 1.9 mm/s off, most of all where the measured one is near zero.", "At Sr and Al, a coarser mesh of k-points may change the gradient by up to a quarter, or by 0.04 × 10²¹ V/m² where it is small."]}, "run_times": {"this_property": ["r²SCAN single point with electric field gradients (19 atoms, 9×9×9 k-mesh): 2.9 min on 4 vCPUs (Intel Xeon).", "r²SCAN single point with electric field gradients on a coarser k-mesh as a check (19 atoms, 7×7×7 k-mesh): 80 s on 4 vCPUs (Intel Xeon).", "r²SCAN single point (19 atoms, 7×7×7 k-mesh): 34 s on 16 vCPUs (Intel Xeon).", "Together these used 26 vCPU-minutes."]}}